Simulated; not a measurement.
{"formula": "Sr3Pd2Pt2Ga4", "space_group": "P-3m1", "property": "optical response and colour of a metal", "method": {"name": "r²SCAN", "program": "dft", "known_error": "In our tests on 21 metals, its reflectance near 633 nm missed the measured one by 4 percentage points in the median, but by 19 to 28 in copper, TiN and AuAl₂, and in an earlier test by 38 in VN."}, "notes": ["The spectrum is that of independent particles, without local fields or spin–orbit coupling. The free electrons' damping isn't calculated, but taken as 0.1 eV. The transitions between bands are smeared by 0.1 eV, and their lifetimes, which would smooth peaks and dips, are left out.", "A reflectance is a flat surface's at normal incidence, and the colour is that of its mirror reflection in daylight. They and ε are means over polarisations. The film is free-standing and has that mean ε, and the sunlight is AM1.5G. The sphere is far smaller than the wavelength, and a value for a range is a mean over photon energy. The dip is the lowest clear local minimum from 390 to 750 nm, and its place is only rough.", "The lowest plasmon is taken as the first energy at which ε₁ rises through zero with an ε₂ under 2, or under 5 if that zero is sharp. The strongest peak of energy loss can lie far higher. Over 8 eV ε₁ often grazes zero, so the plasmon can be many eV wide, and another zero could have counted. Its energy hasn't been tested against measurement."], "structure": {"cell": {"a": 4.313, "c": 16.024}, "sites": [["Sr", "1a", 0, 0, 0], ["Sr", "2c", 0, 0, 0.2804], ["Pd", "2d", "1/3", "2/3", 0.4137], ["Pt", "2d", "1/3", "2/3", 0.8609], ["Ga", "2d", "1/3", "2/3", 0.1413], ["Ga", "2d", "1/3", "2/3", 0.5693]], "relaxed_in": "r²SCAN", "starting_structure": "a calculated one from the Alexandria database"}, "values": {"unscreened_plasma_energy_of_free_electrons_eV": 5.19, "least_unscreened_plasma_energy_over_polarisations_eV": 3.79, "polarisation_of_plasmon_and_onset": "across c", "lowest_plasmon_eV": 11.41, "interband_onset_eV": null, "reflectance_percent": {"450 nm": 58, "550 nm": 67, "633 nm": 63, "650 nm": 60}, "permittivity_at_633_nm": {"ε1": -8.8, "ε2": 18}, "dip_in_reflectance": {"wavelength_nm": 400, "reflectance_percent": 38}, "interband_ε2": {"0.5 eV": 65, "0.75 eV": 18, "1 eV": 8.4, "1.25 eV": 11, "1.5 eV": 15, "2 eV": 17, "3 eV": 5.4, "5 eV": 3.5}, "plasmonic_quality_−ε1/ε2_at_633_nm": 0.48, "colour_CIELAB": {"L*": 85, "a*": -4, "b*": 9, "C*": 9}, "sunlight_absorbed_by_an_opaque_piece_percent": 35, "daylight_through_a_10_nm_film_percent": 36, "width_of_hyperbolic_range_eV": 0.0, "absorption_of_a_small_sphere_in_water_um2_per_um3": {"400 to 700 nm": 30, "700 to 1350 nm": 7.6}, "mean_interband_ε2_from_800_to_2500_nm": 18}, "ground_state": {"method": "r²SCAN", "program": "dft", "energy_above_hull_meV_per_atom": 118, "magnetic_order": "none"}, "notes_on_the_results": {"notes": ["The free electrons' plasma energy is 5.19 eV (5.8 across c and 3.8 along c). The plasmon is given for light polarised across c, where the crystal conducts best. That polarisation's ε₁ first rises through zero at 6.87 eV, but with an ε₂ of 2.1 that is too damped to count as a plasmon. With such a loss a zero counts only if its width is under a fifth of its energy, and this one's width is 3.32 eV. The lowest zero that is sharp, or has little loss, is the plasmon at 11.41 eV.", "Up to 8 eV, the mean ε₂ of the transitions between bands has local peaks of 18 at 1.7 eV and 7.1 at 3.4 eV. For light polarised across c, the ε₂ of the transitions between bands is already over 1 at 0.3 eV, the lowest energy that is looked at, so no onset is given. A clear window, in which it stays under 1 just above the plasmon, is looked for only where the plasmon lies under 5 eV.", "At 633 nm, by axis, ε is −15 + 19i across c and 4.1 + 16i along c. Depending on the polarisation, it reflects 71% across c and 47% along c, a contrast of 25 points by the unrounded values.", "Between 0.5 and 5 eV, a small sphere of it in water absorbs with its most prominent peak at 2.87 eV, where its cross-section for each volume is 69 μm² per μm³ and ε is −3.7 + 3.5i for the polarisation that absorbs most. By 5 eV that cross-section has risen further, to 104. The sphere's plasmon needs ε₁ near −3.5 and a small ε₂.", "From 4.41 eV to 6.86 eV, ε₁ is negative for one polarisation and positive for another, and that is the widest of several such stretches. But to count as hyperbolic it has to be larger in size than ε₂ in both, and no such range is 0.05 eV wide. Within that stretch it comes nearest at 6.08 eV, where ε is −0.60 + 2.7i across c and 0.68 + 2.7i along c."]}, "run_times": {"this_property": ["r²SCAN single point with independent-particle optics (11 atoms, 300 k-points, 187 bands, k·p interpolation between the k-points): 88 s on 4 vCPUs (AMD EPYC)."]}}